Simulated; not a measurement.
{"material": "ZrO2 with La on 6.25% of the cation sites and F on 3.12% of the anion sites, stress-free", "series": ["Fluorite oxides with 2 La on cation sites and 2 F on anion sites, in a cell of 32 formula units, stress-free: the host changes", "ZrO2 with 2 X on cation sites and 2 F on anion sites, in a cell of 32 formula units, stress-free: the element X changes", "ZrO2 with n La on cation sites and n F on anion sites, in a cell of 32 formula units, stress-free: the number n changes", "ZrO2 with 2 La on cation sites and 2 X on anion sites, in a cell of 32 formula units, stress-free: the element X changes"], "method": "Plane-wave PAW DFT in our DFT code, with static nuclei, in a neutral periodic cell of 32 formula units, Zr30La2O62F2. Structures were searched with the learned potential PET-MAD, which also proposed the steps, and relaxed on r²SCAN+rVV10's forces at the k-point (¼, ¼, ¼). Values in r²SCAN, PBEsol and LDA are each relaxed again in that functional, on its own lattice, and HSE06's are single points on the r²SCAN+rVV10 structures. Energies, gaps and charges are taken on four k-points that include Γ, after a search for lower electronic states, which also tries spin in the main method, and in the others if the gap is narrow. A gap is between the last filled and the first empty level there, a defect's included. The smooth cutoff is centred at 570 eV, or 510 eV in HSE06. The cell's edges are free and its angles held, but for the monoclinic phase's own. The polar phase's long axis is a, its polar and spacer layers alternate along b, and its polar axis is c. Space groups are those of the pure oxides. Each phase was tested for a plateau by relaxing its atoms further, towards 0.001 eV/Å, and then its cell if they moved, and any fall of over 0.5 meV per formula unit was kept. The cations are in one fixed quasi-random arrangement. Coordinations are Hoppe's effective ones, with their weighted bond lengths. PET-MAD tried each compensating vacancy or guest anion on each site in turn, separately in each stress-free phase. The search for the tetragonal phase leans against forms in which Hf and Zr lose their eighth bond, and of two searches for a sevenfold phase, one that keeps it whole is preferred to one that half collapses. Two cells' levels are lined up by the mean electrostatic potential at their O atoms. There is no vibrational, surface or interface energy.", "known_errors": ["The checks against measurements give mean differences, for r²SCAN+rVV10 unless another method is named. Our marks were set beforehand. A value's is in brackets, and changes between compositions or stresses have to be within 50% of their size, with 80% going the right way.", "The polar phase's lattice constants, against measured ones of HfO2 with Ce, Y or Zr and of ZrO2: 0.6% off on 16 values (mark 1%). This met our marks.", "The HSE06 gap, against a film of Hf0.5Zr0.5O2: 6% too high on 1 value (mark 10%). This met our marks.", "The tetragonal phase's energy over the monoclinic's at 0 K, against the heats of that change in hot HfO2 and ZrO2: 28% too high on 2 values (mark 30%); the change is 98% off. This missed our marks.", "Whether the dopants with which one lab found a high remanent polarisation (Y, La, Sr, Ba, Nd, Sm and Er) favour polar over monoclinic HfO2, at 6.25%, more than those with a low one (Al, Ga, In, Mg, Co and Ni): 42 of 42 pairs go the right way. This met our marks. The order within either group wasn't tested.", "Which way HfO2's phases move with more Y, Sr, Ba, Mg or Ce, against experiment: 5 of 6 go the right way. This met our marks. The wrong one is Mg's.", "Other dopants weren't checked, nor the effects of vacancies or strain.", "VASP's r²SCAN+rVV10 differs by 6% on 23 energies (of 36 meV per formula unit on average).", "In undoped crystals, on 33 energies (of 47 meV per formula unit on average), the differences from the RPA are 6% for r²SCAN+rVV10, 33% for r²SCAN, 13% for PBEsol, 35% for LDA and 50% for HSE06.", "A doped cell's stress-free phases are searched twice, the second time harder. So a lower form may remain.", "Another quasi-random arrangement of the dopants changed 84 energies between phases by 24% on average, and 28 meV per formula unit at most."], "energy_over_the_polar_phase_meV_per_formula_unit": {"monoclinic (P2₁/c)": {"r²SCAN+rVV10": -15.0, "r²SCAN": -30.3, "PBEsol": -33.4, "LDA": -19.2, "HSE06": -42.3, "methods_agree_on_the_sign": "yes"}, "antipolar orthorhombic (Pbca)": {"r²SCAN+rVV10": -6.7, "r²SCAN": -2.5, "PBEsol": -5.5, "LDA": -7.7, "HSE06": -0.5, "methods_agree_on_the_sign": "too close to tell"}, "tetragonal (P4₂/nmc)": {"r²SCAN+rVV10": 17.5, "r²SCAN": 21.4, "PBEsol": 15.9, "LDA": 0.8, "HSE06": 22.6, "methods_agree_on_the_sign": "too close to tell"}}, "lowest_of_these": {"r²SCAN+rVV10": "monoclinic", "r²SCAN": "monoclinic", "PBEsol": "monoclinic", "LDA": "monoclinic", "HSE06": "monoclinic"}, "r²SCAN+rVV10_over_the_polar_phase_in_two_other_quasi_random_arrangements_searched_once_meV_per_formula_unit": [{"monoclinic": -21.7, "antipolar": -13.5, "tetragonal": 32.8}, {"monoclinic": -18.2, "antipolar": -8.8, "tetragonal": 13.4}], "changes": {"from": "ZrO2, stress-free", "the monoclinic (P2₁/c) phase's energy over the polar phase's, in meV per formula unit": {"r²SCAN+rVV10": 19.2, "r²SCAN": 20.1, "PBEsol": 19.3, "LDA": 20.3, "HSE06": 20.4, "methods_agree_on_the_sign": "yes"}, "the antipolar orthorhombic (Pbca) phase's energy over the polar phase's, in meV per formula unit": {"r²SCAN+rVV10": 7.1, "r²SCAN": 7.5, "PBEsol": 5.7, "LDA": 5.5, "HSE06": 6.9, "methods_agree_on_the_sign": "yes"}, "the tetragonal (P4₂/nmc) phase's energy over the polar phase's, in meV per formula unit": {"r²SCAN+rVV10": -9.3, "r²SCAN": -9.0, "PBEsol": -10.1, "LDA": -9.3, "HSE06": -9.1, "methods_agree_on_the_sign": "yes"}, "the polar phase's gap, in eV": {"r²SCAN+rVV10": -0.02, "r²SCAN": 0.0, "PBEsol": -0.01, "LDA": -0.04, "HSE06": -0.02, "methods_agree_on_the_sign": "too close to tell"}, "the polar phase's last filled and first empty levels, in eV": {"HSE06": [-0.03, -0.04]}}, "phases": {"polar orthorhombic (Pca2₁)": {"search": "PET-MAD relaxed 171 starts, of which 171 kept this phase, and r²SCAN+rVV10 refined 18.", "r²SCAN+rVV10": {"a_b_c_A": [5.308, 5.104, 5.13], "volume_per_cation_site_A3": 34.75, "by_element": {"La": {"coordination": 6.9, "bond_A": 2.375, "bader_charge_e": 2.17}, "Zr": {"coordination": 6.7, "bond_A": 2.147, "bader_charge_e": 2.69}, "O": {"coordination": 3.3, "bond_A": 2.152, "bader_charge_e": -1.34}, "F": {"coordination": 2.8, "bond_A": 2.22, "bader_charge_e": -0.81}}, "mean_anion_shifts_from_fluorite_A": {"tetragonal_along_a": 0.356, "polar_along_c": 0.273, "antipolar_along_c": 0.268}, "rms_shift_from_the_pure_phase_A": 0.12}, "r²SCAN": {"a_b_c_A": [5.326, 5.115, 5.145]}, "PBEsol": {"a_b_c_A": [5.292, 5.094, 5.118]}, "LDA": {"a_b_c_A": [5.245, 5.059, 5.079]}, "gap_eV": {"r²SCAN+rVV10": 4.38, "r²SCAN": 4.4, "PBEsol": 3.86, "LDA": 3.86, "HSE06": 5.5}, "lowest_sites_found": [{"what": "F", "bonded_sites": ["La", "Zr", "Zr"], "nearest_dopant_A": 2.2}, {"what": "F", "bonded_sites": ["La", "Zr", "Zr"], "nearest_dopant_A": 2.1}]}, "monoclinic (P2₁/c)": {"search": "PET-MAD relaxed 171 starts, of which 171 kept this phase, and r²SCAN+rVV10 refined 18.", "r²SCAN+rVV10": {"a_b_c_A": [5.317, 5.175, 5.269], "angles_deg": [90.0, 90.0, 98.7], "volume_per_cation_site_A3": 35.82, "by_element": {"La": {"coordination": 6.7, "bond_A": 2.366, "bader_charge_e": 2.16}, "Zr": {"coordination": 6.7, "bond_A": 2.145, "bader_charge_e": 2.68}, "O": {"coordination": 3.4, "bond_A": 2.15, "bader_charge_e": -1.34}, "F": {"coordination": 2.8, "bond_A": 2.237, "bader_charge_e": -0.81}}}, "r²SCAN": {"a_b_c_A": [5.365, 5.203, 5.261], "angles_deg": [90.0, 90.0, 99.1]}, "PBEsol": {"a_b_c_A": [5.326, 5.177, 5.246], "angles_deg": [90.0, 90.0, 99.3]}, "LDA": {"a_b_c_A": [5.265, 5.132, 5.217], "angles_deg": [90.0, 90.0, 99.1]}, "gap_eV": {"r²SCAN+rVV10": 4.21, "r²SCAN": 4.2, "PBEsol": 3.66, "LDA": 3.67, "HSE06": 5.3}, "last_filled_and_first_empty_levels'_shifts_from_the_polar_phase_eV": {"HSE06": [-0.02, -0.22]}, "lowest_sites_found": [{"what": "F", "bonded_sites": ["La", "Zr", "Zr"], "nearest_dopant_A": 2.1}, {"what": "F", "bonded_sites": ["Zr", "Zr", "Zr"], "nearest_dopant_A": 4.3}]}, "antipolar orthorhombic (Pbca)": {"search": "PET-MAD relaxed 171 starts, of which 171 kept this phase, and r²SCAN+rVV10 refined 18.", "r²SCAN+rVV10": {"a_b_c_A": [5.283, 5.082, 5.134], "volume_per_cation_site_A3": 34.46, "by_element": {"La": {"coordination": 7.0, "bond_A": 2.375, "bader_charge_e": 2.17}, "Zr": {"coordination": 6.8, "bond_A": 2.152, "bader_charge_e": 2.69}, "O": {"coordination": 3.4, "bond_A": 2.156, "bader_charge_e": -1.34}, "F": {"coordination": 2.7, "bond_A": 2.235, "bader_charge_e": -0.81}}}, "r²SCAN": {"a_b_c_A": [5.293, 5.096, 5.15]}, "PBEsol": {"a_b_c_A": [5.269, 5.072, 5.122]}, "LDA": {"a_b_c_A": [5.231, 5.035, 5.081]}, "gap_eV": {"r²SCAN+rVV10": 4.2, "r²SCAN": 4.21, "PBEsol": 3.68, "LDA": 3.69, "HSE06": 5.32}, "last_filled_and_first_empty_levels'_shifts_from_the_polar_phase_eV": {"HSE06": [-0.02, -0.2]}, "lowest_sites_found": [{"what": "F", "bonded_sites": ["La", "Zr", "Zr"], "nearest_dopant_A": 2.1}, {"what": "F", "bonded_sites": ["La", "Zr", "Zr"], "nearest_dopant_A": 2.1}]}, "tetragonal (P4₂/nmc)": {"search": "PET-MAD relaxed 171 starts, of which 169 kept this phase, and r²SCAN+rVV10 refined 18.", "r²SCAN+rVV10": {"a_b_c_A": [5.235, 5.12, 5.138], "volume_per_cation_site_A3": 34.43, "by_element": {"La": {"coordination": 7.8, "bond_A": 2.415, "bader_charge_e": 2.16}, "Zr": {"coordination": 6.6, "bond_A": 2.153, "bader_charge_e": 2.69}, "O": {"coordination": 3.3, "bond_A": 2.161, "bader_charge_e": -1.35}, "F": {"coordination": 2.7, "bond_A": 2.221, "bader_charge_e": -0.8}}, "rms_shift_from_the_pure_phase_A": 0.18, "share_of_Hf_and_Zr_with_eight_bonds_of_those_that_vacancies_allow": 0.87}, "r²SCAN": {"a_b_c_A": [5.262, 5.132, 5.148]}, "PBEsol": {"a_b_c_A": [5.212, 5.106, 5.124]}, "LDA": {"a_b_c_A": [5.143, 5.067, 5.089]}, "gap_eV": {"r²SCAN+rVV10": 4.53, "r²SCAN": 4.54, "PBEsol": 3.98, "LDA": 3.97, "HSE06": 5.66}, "last_filled_and_first_empty_levels'_shifts_from_the_polar_phase_eV": {"HSE06": [-0.12, 0.04]}, "lowest_sites_found": [{"what": "F", "bonded_sites": ["La", "Zr", "Zr", "Zr"], "nearest_dopant_A": 2.1}, {"what": "F", "bonded_sites": ["Zr", "Zr", "Zr", "Zr"], "nearest_dopant_A": 4.2}]}, "non-polar orthorhombic (Pbcn)": {"search": "PET-MAD relaxed 323 starts, of which 167 kept this phase, and r²SCAN+rVV10 refined 18.", "not_found": "In r²SCAN+rVV10 it relaxed to a structure nearer to the polar phase. It ended 0.11 Å rms from the pure polar phase, with 0 atoms over 0.7 Å from its sites, and 5% of the way to another variant of it. That end lies at +3.5 meV per formula unit from the polar phase."}}, "r²SCAN+rVV10_structure_of_the_polar_phase": {"cell_A": [[10.616, 0.0, 0.0], [0.0, 10.209, 0.0], [0.0, 0.0, 10.261]], "fractional_positions": {"La": "0.0059 0.9994 0.0003; 0.2392 0.5101 0.2550", "Zr": "0.0147 0.0099 0.4990; 0.9817 0.2454 0.2531; 0.9826 0.2433 0.7510; 0.0132 0.5077 0.9969; 0.0135 0.5078 0.5071; 0.9760 0.7293 0.2543; 0.9851 0.7379 0.7458; 0.2485 0.0157 0.2583; 0.2347 0.0083 0.7451; 0.2627 0.2318 0.9880; 0.2651 0.2434 0.5059; 0.2349 0.5081 0.7520; 0.2664 0.7416 0.9973; 0.2646 0.7482 0.5048; 0.5178 0.0055 0.9981; 0.5176 0.0095 0.5022; 0.4964 0.2372 0.2509; 0.4864 0.2428 0.7522; 0.5146 0.5098 0.9962; 0.5133 0.5128 0.4983; 0.4869 0.7479 0.2495; 0.4855 0.7419 0.7496; 0.7389 0.0088 0.2490; 0.7347 0.0087 0.7483; 0.7625 0.2462 0.0007; 0.7659 0.2439 0.5008; 0.7297 0.5088 0.2493; 0.7322 0.5076 0.7460; 0.7647 0.7351 0.9943; 0.7640 0.7458 0.5003", "O": "0.1479 0.1408 0.1307; 0.1154 0.1465 0.3754; 0.1333 0.1432 0.6230; 0.1239 0.1516 0.8663; 0.0563 0.4050 0.1725; 0.1742 0.4066 0.4537; 0.0623 0.4136 0.6905; 0.1864 0.4101 0.9385; 0.1186 0.6655 0.1198; 0.1072 0.6497 0.3855; 0.1375 0.6427 0.6275; 0.1158 0.6377 0.8726; 0.1871 0.9171 0.4368; 0.0672 0.9075 0.6774; 0.1928 0.9004 0.9150; 0.3938 0.1058 0.1260; 0.3698 0.1179 0.3759; 0.3871 0.1096 0.6245; 0.3671 0.1015 0.8727; 0.4220 0.3557 0.4140; 0.3160 0.3386 0.6837; 0.4307 0.3404 0.9291; 0.3938 0.6195 0.1195; 0.3739 0.6268 0.3862; 0.3847 0.6065 0.6292; 0.3661 0.6062 0.8747; 0.3140 0.8476 0.1753; 0.4296 0.8581 0.4193; 0.3230 0.8440 0.6753; 0.4383 0.8392 0.9268; 0.6368 0.1427 0.1265; 0.6173 0.1440 0.3768; 0.6370 0.1448 0.6268; 0.6115 0.1414 0.8767; 0.5585 0.4095 0.1750; 0.6764 0.4076 0.4265; 0.5647 0.4078 0.6749; 0.6781 0.4070 0.9236; 0.6359 0.6425 0.1246; 0.6149 0.6467 0.3745; 0.6338 0.6440 0.6240; 0.6160 0.6425 0.8730; 0.5746 0.9082 0.1758; 0.6822 0.9093 0.4249; 0.5688 0.9080 0.6750; 0.6870 0.9081 0.9263; 0.8773 0.1191 0.1358; 0.8644 0.1076 0.3797; 0.8862 0.1086 0.6254; 0.8545 0.1178 0.8690; 0.8089 0.3455 0.1797; 0.9285 0.3451 0.4276; 0.8176 0.3448 0.6740; 0.9323 0.3382 0.9313; 0.8781 0.6034 0.1245; 0.8613 0.6079 0.3738; 0.8821 0.6090 0.6234; 0.8626 0.5926 0.8725; 0.8320 0.8505 0.1659; 0.9289 0.8440 0.4259; 0.8175 0.8440 0.6735; 0.9260 0.8170 0.9153", "F": "0.0707 0.9122 0.2155; 0.3229 0.3221 0.1685"}}, "run_times": ["one phase's search with PET-MAD, and its r²SCAN+rVV10 relaxations in our DFT code, 20 runs (96 atoms): 446 to 5,196 s each on 8 vCPUs (AMD EPYC 9755, Intel Xeon).", "tighter r²SCAN+rVV10 relaxations of the phases in our DFT code, 12 runs (96 atoms): 49 to 160 s each on 8 vCPUs (AMD EPYC 9755, Intel Xeon 6975P-C, Intel Xeon Platinum 8124M).", "r²SCAN+rVV10 single points in our DFT code, with a search for lower electronic states and Bader charges (96 atoms): 2,025 s on 8 vCPUs (AMD EPYC 9755).", "the phases, bands and saddle relaxed again in r²SCAN, in our DFT code, with steps from PET-MAD (96 atoms): 1,465 s on 8 vCPUs (AMD EPYC 9755).", "tighter r²SCAN relaxations of the phases in our DFT code (96 atoms): 271 s on 8 vCPUs (AMD EPYC 9755).", "r²SCAN single points in our DFT code, with a search for lower electronic states (96 atoms): 612 s on 8 vCPUs (AMD EPYC 9755).", "the phases, bands and saddle relaxed again in PBEsol, in our DFT code, with steps from PET-MAD (96 atoms): 1,153 s on 8 vCPUs (AMD EPYC 9755).", "tighter PBEsol relaxations of the phases in our DFT code (96 atoms): 174 s on 8 vCPUs (AMD EPYC 9755).", "PBEsol single points in our DFT code, with a search for lower electronic states (96 atoms): 402 s on 8 vCPUs (Intel Xeon Platinum 8124M).", "the phases, bands and saddle relaxed again in LDA, in our DFT code, with steps from PET-MAD (96 atoms): 1,310 s on 8 vCPUs (AMD EPYC 9755).", "tighter LDA relaxations of the phases in our DFT code (96 atoms): 124 s on 8 vCPUs (AMD EPYC 9755).", "LDA single points in our DFT code, with a search for lower electronic states (96 atoms): 145 s on 8 vCPUs (AMD EPYC 9755).", "HSE06 single points in our DFT code, with a search for lower electronic states (96 atoms): 60 s on one H100.", "r²SCAN+rVV10 single points in our DFT code, with a search for lower electronic states, 2 runs (96 atoms): 184 to 261 s each on 8 vCPUs (AMD EPYC 9755)."]}